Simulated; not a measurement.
{"formula": "Zr5Zn2Bi", "space_group": "I4/mcm", "property": "electric field gradients and quadrupole couplings", "method": {"name": "r²SCAN", "program": "dft", "known_error": "In our tests on 74 crystals, none a known magnet or with a U, 83 quadrupole couplings lay typically 10% from the measured ones, but small ones can be far off, and in four salts with nearly degenerate d orbitals Fe's Mössbauer splittings were mostly 1.6 to 3 times too large."}, "notes": ["The gradients are for atoms at rest. Vzz is the tensor's principal value of largest size. A coupling is the size of eQVzz/h, for the isotope's tabulated quadrupole moment Q (Stone, IAEA, INDC(NDS)-0833, 2021, and for Bi arXiv:2503.19488). A site's number counts its element's sites in the structure's order. The gradients are calculated with harder PAW data than usual, which can change the gradients at elements other than Bi by about a tenth.", "Spin–orbit coupling is left out, which can move the gradients at and beside Bi. In our tests it moved some heavy elements' by next to nothing, and Bi's in Bi₂Se₃ by over half.", "The gradients are those of the magnetic state, whose order, uneven filling of the orbitals or slight distortion can give a site a gradient or an asymmetry that the structure's symmetry forbids. Where it makes a site's atoms differ, the largest is given. An NQR line leaves out the hyperfine field of that order, which would split it.", "The remaining notes are on the crystal's structure and ground state.", "r²SCAN can give a metal moments that are too large, or that the real one lacks, and can choose the wrong order."], "caution": "Some of these results are doubtful; see the notes after them.", "values": {"sites": {"Zr1": {"Vzz_1e21_V_per_m2": 12.8, "asymmetry": 0.0, "isotope": "91Zr", "quadrupole_coupling_size_MHz": 54.4, "highest_NQR_line_MHz": 16.3}, "Zr2": {"Vzz_1e21_V_per_m2": 4.21, "asymmetry": 0.11, "isotope": "91Zr", "quadrupole_coupling_size_MHz": 17.9, "highest_NQR_line_MHz": 5.37}, "Zn": {"Vzz_1e21_V_per_m2": 2.25, "asymmetry": 0.74, "isotope": "67Zn", "quadrupole_coupling_size_MHz": 6.63, "highest_NQR_line_MHz": 1.83}, "Bi": {"Vzz_1e21_V_per_m2": 11.9, "asymmetry": 0.0, "Vzz_axis": "along c (towards a neighbouring Zr)", "isotope": "209Bi", "quadrupole_coupling_size_MHz": 121, "highest_NQR_line_MHz": 20.2}}}, "structure": {"cell": {"a": 7.292, "c": 12.924}, "sites": [["Zr", "4c", 0, 0, 0], ["Zr", "16l", 0.1616, 0.6616, 0.1447], ["Zn", "8h", 0.3701, 0.8701, 0], ["Bi", "4a", 0, 0, 0.25]], "relaxed_in": "r²SCAN", "starting_structure": "a calculated one from the Alexandria database"}, "ground_state": {"method": "r²SCAN", "program": "dft", "energy_above_hull_meV_per_atom": 53, "magnetic_order": "ferromagnetic"}, "notes_on_the_results": {"notes": ["By Löwdin's projections, Bi's p orbital along the axis of Vzz holds 1.25 electrons, and the two across it 1.28 each on average. These counts move charge from anions to cations, so they compare only between sites with like neighbours, and to about 0.03 electron. In our tests an imbalance of under 0.2 electron followed the gradient poorly.", "At Zr1, Zr2 and Zn, a coarser mesh of k-points may change the gradient by up to a quarter, or by 0.04 × 10²¹ V/m² where it is small."]}, "run_times": {"this_property": ["r²SCAN single point with electric field gradients, 2 runs (16 atoms, spin-polarised, 800 eV cutoff): 2.7 min (245 k-points) and 6.9 min (600 k-points) on 16 vCPUs (Intel Xeon).", "r²SCAN single point (16 atoms, 256 k-points, spin-polarised): 88 s on 16 vCPUs (Intel Xeon).", "Together these used 2.9 vCPU-hours."]}}